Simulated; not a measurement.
{"formula": "RbF·H2O", "space_group": "Pnma", "property": "Seebeck coefficient against doping and temperature", "of": {"carriers": "holes"}, "method": {"name": "Boltzmann equation at a constant relaxation time, on r²SCAN's bands with spin–orbit coupling", "program": "The DFT code and BoltzTraP2 26.3.1", "known_error": "In our only tests with gaps over 1 eV in r²SCAN, on three oxides and TiCoSb, whose gaps reach 2.2 eV, it fell short of all 14 measured coefficients, typically by a third. Our checks add no k-points between the lines that a note describes, so a value can occasionally be off by several times what they show, above all where many bands cross near an edge, as in a supercell."}, "notes": ["Each mass is that of one parabolic band with as many holes and the same conductivity or Seebeck coefficient.", "The values without an axis are for grains of all orientations side by side.", "While one sign of carrier conducts, the coefficient depends on how the relaxation time changes with energy, and not on its length. The second set of values has scattering in proportion to the density of states, which in doped crystals missed measurements by more, nearly always falling short, and sometimes had the wrong sign.", "Doping only moves the Fermi level in the static crystal's bands, which is crude at 10²¹ per cm³. Phonon drag and polarons are left out, and whether the crystal can be so doped or so heated isn't calculated.", "The remaining notes are on the crystal's structure and ground state.", "The gap in r²SCAN is typically 20 to 30% too narrow, by our tests."], "caution": "Some of these results are doubtful; see the notes after them.", "structure": {"cell": {"a": 7.994, "b": 4.172, "c": 8.284}, "sites": [["Rb", "4c", 0.2406, 0.25, 0.0472], ["O", "4c", 0.4942, 0.25, 0.7977], ["H", "8d", 0.0325, 0.0621, 0.7647], ["F", "4c", 0.398, 0.25, 0.3595]], "relaxed_in": "r²SCAN", "starting_structure": "a calculated one from the Materials Project"}, "values": {"net_doping_per_cm3": [1e+18, 1e+19, 1e+20, 1e+21], "seebeck_coefficient_microvolt_per_K": {"300 K": [815, 616, 418, 221], "600 K": [864, 665, 467, 268], "900 K": [884, 685, 486, 287]}, "seebeck_coefficient_with_scattering_by_density_of_states_microvolt_per_K": {"300 K": [792, 593, 395, 200], "600 K": [852, 654, 456, 258], "900 K": [881, 683, 484, 285]}, "seebeck_coefficient_by_axis_microvolt_per_K": {"a": {"300 K": [785, 586, 388, 194], "600 K": [854, 655, 457, 260], "900 K": [877, 679, 480, 281]}, "b": {"300 K": [830, 631, 433, 235], "600 K": [873, 675, 476, 277], "900 K": [892, 694, 495, 295]}, "c": {"300 K": [804, 605, 407, 207], "600 K": [840, 641, 442, 242], "900 K": [856, 657, 459, 258]}}, "conductivity_over_relaxation_time_1e18_per_ohm_m_s": {"300 K": [0.0016, 0.016, 0.15, 1.5], "600 K": [0.001, 0.01, 0.1, 1.0], "900 K": [0.00077, 0.0077, 0.077, 0.75]}, "conductivity_over_relaxation_time_by_axis_1e18_per_ohm_m_s": {"a": {"300 K": [0.00097, 0.0097, 0.096, 0.85], "600 K": [0.00056, 0.0056, 0.055, 0.52], "900 K": [0.0004, 0.004, 0.04, 0.38]}, "b": {"300 K": [0.0027, 0.027, 0.27, 2.6], "600 K": [0.002, 0.02, 0.2, 1.9], "900 K": [0.0015, 0.015, 0.15, 1.5]}, "c": {"300 K": [0.001, 0.01, 0.099, 0.93], "600 K": [0.00058, 0.0058, 0.057, 0.54], "900 K": [0.00038, 0.0038, 0.038, 0.36]}}, "fermi_level_below_the_valence_band_top_eV": {"300 K": [-0.19, -0.14, -0.08, -0.01], "600 K": [-0.44, -0.32, -0.2, -0.08], "900 K": [-0.69, -0.51, -0.34, -0.15]}, "conductivity_mass_in_electron_masses": {"300 K": [18, 18, 18, 19], "600 K": [27, 27, 27, 28], "900 K": [36, 36, 37, 38]}, "seebeck_mass_in_electron_masses": {"300 K": [12, 12, 12, 12], "600 K": [8.8, 8.8, 8.7, 8.4], "900 K": [6.8, 6.8, 6.8, 6.6]}, "highest_power_factor_over_relaxation_time_1e10_W_per_m_K2_s": {"300 K": 7.1, "600 K": 7.1, "900 K": 6.2}, "doping_at_that_power_factor_per_cm3": {"300 K": 1e+21, "600 K": 1e+21, "900 K": 1e+21}, "seebeck_coefficient_at_that_power_factor_microvolt_per_K": {"300 K": 221, "600 K": 268, "900 K": 287}, "gap_of_these_bands_eV": 6.3}, "ground_state": {"method": "r²SCAN", "program": "dft", "energy_above_hull_meV_per_atom": 0, "magnetic_order": "none"}, "notes_on_the_results": {"notes": ["The holes are so heavy that they may hop rather than move in bands, which the calculation assumes.", "The bands have a gap of 6.30 eV, against a gap of 6.30 eV without spin–orbit coupling.", "Within 0.3 eV of their top, the valence bands have maxima at the zone-boundary point k = (0, 0, 0.5) (one valley, shared by 2 bands), at Γ (one valley, 0.07 eV lower) and at the zone-boundary point k = (0.5, 0, 0) (one valley, 0.09 eV lower). Here k is in the reciprocal axes of the conventional cell. Valleys with a barrier of under 15 meV between them count as one. Where two bands cross, the interpolation can make the crossing look like a valley.", "The sums count the calculated bands' states within 1.2 eV of the band edges, with BoltzTraP2's limit on the Fermi function's argument (fd._FD_XMAX) set to 60. For the second set, our script finds the mean squared velocity at each energy in bins of 0.005 meV, on up to eight randomly shifted k-meshes.", "BoltzTraP2 interpolated the bands from 292 k-points that symmetry leaves distinct, and misses further points near the edges by about 1 meV. The crystal's lattice planes lie up to 8.3 Å apart, so each k-point near a band edge was put on a line of 16 across the zone, at right angles to those planes. As a check, the sums were repeated with lines of half as many, and with a Fourier series that is smoother from one line to the next, each time with other random shifts. That changes the given tables of Seebeck coefficients and conductivities by 1% or less, with a coefficient's size taken as at least 86 μV/K and at most 500.", "The highest power factor is sought among the dopings of 10¹⁷ to 10²¹ per cm³ that give the coefficient the carriers' own sign, and leave the Fermi level within 0.5 eV of the gap. At 300, 600 and 900 K it is still rising at one of those limits."]}, "run_times": {"this_property": ["r²SCAN+SOC single point with band energies, 3 runs (20 atoms, 32 k-points): from 11 s (bands at 27 k-points) to 20 s (bands at 61 k-points) on 16 vCPUs (AMD EPYC), summing to 45 s.", "r²SCAN+SOC single point with band energies (20 atoms, 32 k-points, bands at 203 k-points): 40 s on 16 vCPUs (Intel Xeon).", "BoltzTraP2, band interpolation and Boltzmann transport, 3 runs (20 atoms, 18 bands): from 22 s to 22 s (both of those: 292 irreducible k-points) on 4 vCPUs (AMD EPYC), summing to 66 s.", "BoltzTraP2, band interpolation and search for valleys (20 atoms, 18 bands, 95 irreducible k-points): 2 s on 4 vCPUs (AMD EPYC).", "Together these used 27 vCPU-minutes."]}}